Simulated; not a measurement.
{"formula": "Sc2RuSn2", "space_group": "C2/m", "property": "Mössbauer parameters", "of": {"nucleus": "119Sn"}, "method": {"name": "r²SCAN", "program": "dft", "known_error": "In our tests its isomer shifts missed 27 measured ones by 0.12 mm/s on average, and its splittings were typically a quarter off, and too large for tin(II)."}, "notes": ["The parameters are for atoms at rest. Velocities are for the γ ray of 23.87 keV. The splitting has the sign of eQVzz, for the excited level's tabulated quadrupole moment Q of −132 mb (Stone, IAEA, INDC(NDS)-0833, 2021). A site's number counts its element's sites in the structure's order.", "The isomer shift is against CaSnO₃ or SnO₂, from the density at the nucleus by a straight line that is fitted to the measured shifts of 27 sites. How well it ranks similar crystals hasn't been tested.", "Spin–orbit coupling is left out, which can move the gradients at and beside Sn. In our tests it moved some heavy elements' by next to nothing, and Bi's in Bi₂Se₃ by over half."], "values": {"sites": {"Sn1": {"isomer_shift_mm_per_s": 1.71, "quadrupole_splitting_mm_per_s": -1.56, "Vzz_1e21_V_per_m2": 17.9, "asymmetry": 0.54, "Vzz_axis": "at 76° to its shortest bond (to Ru)"}, "Sn2": {"isomer_shift_mm_per_s": 1.83, "quadrupole_splitting_mm_per_s": -1.22, "Vzz_1e21_V_per_m2": 13.8, "asymmetry": 0.62, "Vzz_axis": "towards a neighbouring Sn"}}, "mean_isomer_shift_mm_per_s": 1.77}, "structure": {"cell": {"a": 10.436, "b": 4.283, "c": 10.554, "beta": 114.6}, "sites": [["Sc", "4i", 0.0092, 0, 0.1739], ["Sc", "4i", 0.1796, 0, 0.6339], ["Ru", "4i", 0.284, 0, 0.1793], ["Sn", "4i", 0.3453, 0, 0.9518], ["Sn", "4i", 0.4567, 0, 0.612]], "relaxed_in": "r²SCAN", "starting_structure": "a guess, made by putting other elements into a known structure and scaling its cell"}, "ground_state": {"method": "r²SCAN", "program": "dft", "energy_above_hull_meV_per_atom": 96, "magnetic_order": "none"}, "notes_on_the_results": {"notes": ["By Löwdin's projections, Sn1's valence shell holds 1.36 s and 2.97 p electrons, of which the p orbital along the axis of Vzz holds 0.86 electrons, and the two across it 1.05 each on average; Sn2's valence shell holds 1.42 s and 3.25 p electrons, of which the p orbital along the axis of Vzz holds 0.93 electrons, and the two across it 1.16 each on average. These counts move charge from anions to cations, so they compare only between sites with like neighbours, and to about 0.03 electron. In our tests such counts followed large changes of a gradient, but not always those of about 10%. In a few test crystals an s electron was worth about +3.6 mm/s of shift, and a p electron −0.4."]}, "run_times": {"this_property": ["r²SCAN single point with electric field gradients, 2 runs (10 atoms): 24 s (960 k-points) and 32 s (1,920 k-points) on 16 vCPUs (AMD EPYC).", "r²SCAN single point (10 atoms, 480 k-points): 14 s on 16 vCPUs (AMD EPYC).", "Together these used 19 vCPU-minutes."]}}